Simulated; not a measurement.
{"formula": "Ba3SrPt2", "space_group": "C2/m", "property": "electric field gradients and quadrupole couplings", "method": {"name": "r²SCAN+rVV10", "program": "dft", "known_error": "These runs use's own PAW data, which differ from the ground state's."}, "notes": ["The gradients are for atoms at rest. Vzz is the tensor's principal value of largest size. A coupling is the size of eQVzz/h, for the isotope's tabulated quadrupole moment Q (Stone, IAEA, INDC(NDS)-0833, 2021). A site's number counts its element's sites in the structure's order.", "Spin–orbit coupling is left out, which can move the gradients at and beside Pt. In our tests it moved some heavy elements' by next to nothing, and Bi's in Bi₂Se₃ by over half."], "caution": "Some of these results are doubtful; see the notes after them.", "values": {"sites": {"Ba1": {"Vzz_1e21_V_per_m2": 0.55, "asymmetry": 0.81, "isotope": "137Ba", "quadrupole_coupling_size_MHz": 3.15, "highest_NQR_line_MHz": 1.74}, "Ba2": {"Vzz_1e21_V_per_m2": -1.32, "asymmetry": 0.67, "isotope": "137Ba", "quadrupole_coupling_size_MHz": 7.51, "highest_NQR_line_MHz": 4.03}, "Ba3": {"Vzz_1e21_V_per_m2": 1.06, "asymmetry": 0.2, "isotope": "137Ba", "quadrupole_coupling_size_MHz": 6.03, "highest_NQR_line_MHz": 3.04}, "Sr": {"Vzz_1e21_V_per_m2": 0.97, "asymmetry": 0.27, "isotope": "87Sr", "quadrupole_coupling_size_MHz": 7.18, "highest_NQR_line_MHz": 1.19}, "Pt1": {"Vzz_1e21_V_per_m2": 6.62, "asymmetry": 0.29, "Vzz_axis": "towards a neighbouring Ba"}, "Pt2": {"Vzz_1e21_V_per_m2": -6.78, "asymmetry": 0.51, "Vzz_axis": "along its bonds to Ba and Sr"}}}, "structure": {"cell": {"a": 19.531, "b": 4.509, "c": 14.825, "beta": 128.19}, "sites": [["Ba", "4i", 0.06, 0, 0.1976], ["Ba", "4i", 0.1852, 0, 0.5523], ["Ba", "4i", 0.3094, 0, 0.9465], ["Sr", "4i", 0.4406, 0, 0.3017], ["Pt", "4i", 0.1238, 0, 0.8707], ["Pt", "4i", 0.375, 0, 0.6245]], "relaxed_in": "r²SCAN+rVV10", "starting_structure": "a calculated one from the Alexandria database"}, "ground_state": {"method": "r²SCAN+rVV10", "program": "dft", "energy_above_hull_meV_per_atom": 14, "magnetic_order": "none"}, "notes_on_the_results": {"notes": ["By Löwdin's projections in the DFT code, Pt1's d orbitals hold 9.21 electrons, and dxy + dx²−y² − (dxz + dyz)/2 − dz² is +0.02, with z along the axis of Vzz; Pt2's d orbitals hold 9.21 electrons, and dxy + dx²−y² − (dxz + dyz)/2 − dz² is −0.02, with z along the axis of Vzz. These counts move charge from anions to cations, so they compare only between sites with like neighbours, and to about 0.03 electron. A positive imbalance makes Vzz more positive, but uneven p orbitals, which aren't counted, often outweigh it.", "The gradient at Pt1 and Pt2 is what is left of large parts that cancel.", "At Ba1, Ba2, Ba3 and Sr, a coarser mesh of k-points may change the gradient by up to a quarter, or by 0.04 × 10²¹ V/m² where it is small.", "We haven't compared a gradient at Pt1 and Pt2 with measurement, so the known error doesn't cover it.", "Where the asymmetry is near 1, Vzz's sign and axis say little."]}, "run_times": {"this_property": ["r²SCAN+rVV10 single point with electric field gradients (12 atoms, 432 k-points): 82 s on 16 vCPUs (Intel Xeon).", "r²SCAN+rVV10 single point with electric field gradients on a coarser k-mesh as a check (12 atoms, 225 k-points): 1.7 min on 4 vCPUs (Intel Xeon).", "r²SCAN+rVV10 single point (12 atoms, 225 k-points): 37 s on 16 vCPUs (AMD EPYC).", "Together these used 39 vCPU-minutes."]}}